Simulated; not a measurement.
{"formula": "CoZr6Cl15", "space_group": "Im-3m", "property": "refractive index and optical absorption", "method": {"name": "r²SCAN by independent particles, moved to HSE06's gap, without excitons, local fields, phonons or spin–orbit coupling", "program": "dft", "known_error": "In our tests on 54 crystals with direct gaps over 1.2 eV, it missed the refractive index measured below the gap by 3% on average, while Abbe numbers were about a quarter too high, and absorption near the edge was often only half the measured."}, "notes": ["The onsets share the error of HSE06's gap. In our tests on eight compounds of Cr, Fe, Co or Ni without moments, HSE06's gap was always wider than the measured one, by 0.5 to 2.3 eV, about as much as it lay above plain r²SCAN's.", "The remaining notes are on the crystal's structure and ground state.", "The gap of a halide in r²SCAN is typically 25 to 35% too narrow, by our tests."], "caution": "Some of these results are doubtful; see the notes after them.", "structure": {"cell": {"a": 10.266}, "sites": [["Co", "2a", 0, 0, 0], ["Zr", "12e", 0.2392, 0, 0], ["Cl", "6b", 0, 0.5, 0.5], ["Cl", "24h", 0, 0.2476, 0.2476]], "relaxed_in": "r²SCAN", "starting_structure": "a calculated one from the Materials Project"}, "values": {"refractive_index_at_long_wavelengths": 2.35, "electronic_permittivity": 5.51, "refractive_index_at_589_nm": 3.08, "abbe_number": null, "onset_of_direct_absorption_at_1_per_μm_eV": 1.85, "onset_above_band_gap_eV": 0.0, "onset_of_direct_absorption_at_10_per_μm_eV": 2.07, "direct_absorption_at_589_nm_per_μm": 15, "efficiency_of_an_ideal_solar_cell_0.5_μm_thick_by_direct_absorption_percent": 25.1}, "ground_state": {"method": "r²SCAN", "program": "dft", "energy_above_hull_meV_per_atom": 0, "magnetic_order": "none"}, "notes_on_the_results": {"notes": ["Every transition is moved up by 0.52 eV, which makes the least direct gap 1.85 eV, as in HSE06. That is also its band gap.", "The transition across r²SCAN's least direct gap, at Γ, is weak: its Kane energy 2|p|²/m is 0.52 eV, as a mean over polarisations. Several states lie at each end, and the Kane energy is summed over those at one end. The first transition at that point whose mean Kane energy is 1 eV or more lies 1.95 eV higher.", "Up to 9 eV, the mean ε₂, smoothed, has 6 peaks, of which the lowest in energy and the most prominent are 4.4 at 2.3 eV, 5.6 at 4.0 eV, 5.1 at 4.7 eV and 6.2 at 5.6 eV.", "Light of 589 nm lies above the direct gap, so the index there is the real part of a complex one, which we haven't tested and which can change fast with the wavelength. The index doesn't rise from 656 nm to 486, where it is 2.93 and 1.72, so it has no Abbe number.", "Sunlight (AM1.5G) offers 18.2 mA/cm² above the band gap of 1.85 eV, of which a film 500 nm thick on a mirror, with no reflection at its front, absorbs 17.5. With only the radiative loss of a perfect absorber with that gap, a film's efficiency would be 25.1%.", "If this gap lies between the filled and the empty d levels of Co, HSE06 may overstate it, since in pyrite it sets such levels over 1 eV farther apart than GW does (Zhang and Jiang, 2021, Front. Chem. 9, 747972). The onsets would then be too high, and the index too low."]}, "run_times": {"this_property": ["HSE06 single point with band energies (22 atoms, 3×3×3 k-mesh, bands at 4 k-points): 60 s on 16 vCPUs (AMD EPYC).", "r²SCAN single point with independent-particle optics, 2 runs (22 atoms, 32 k-points): 24 s (1 k-point for the optics, 68 empty bands) and 9.8 min (134 empty bands) on 4 vCPUs (AMD EPYC).", "Together these used 57 vCPU-minutes."]}}